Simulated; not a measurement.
{"step": "Si3H8* → SiH3SiH2SiH2* + H*", "covered_by": "CH3O*, 12 in the cell, or 7.8 a nm²", "face": "NbSi₂(10-12)", "about": "Part of a network of reactions for the thermal atomic layer deposition of NbSi2 on itself. The slab was cut from the crystal at rev-vdW-DF2's lattice (a = 4.810, c = 6.607 Å), and is 7.6 Å thick, with its lowest 52% of atoms held and Si outermost. In rev-vdW-DF2 it had the lowest surface energy, by only 1 to 3%, of 24 endings of 6 low-index faces that aren't polar, each in its smallest cell, at chemical potentials midway between those of the film's equilibria with its two neighbouring solids. In rev-vdW-DF2's tests of this slab with Cl, CO and an adatom, a finer k-mesh than the energies' moved an energy of adsorption by up to 0.006 eV (0.5%), a wider cell (where the site was the same) by 0.01 eV (1.0%), and more held layers by 0.03 eV (2.5%), where the percentages are of those energies' mean size.", "method": "Plane-wave PAW DFT in our DFT code. rev-vdW-DF2 made the structures and vibrations, from starts that learned potentials proposed, and r²SCAN+rVV10, optB88-vdW and RPBE are single points on those structures. optB88-vdW is close kin to rev-vdW-DF2, so their agreement shows little. RPBE has no dispersion, so it binds large fragments too weakly, to the slab and to each other. A star marks what is adsorbed. Energies are electronic, with no zero-point energy unless they say so. PET-MAD ran with D3 dispersion. The slab is Nb27Si60, with its lowest 45 atoms held, in a cell of 1.53 nm² by 30 Å, with a dipole correction. Its k-mesh is 2×2 shifted for structures and 3×3 shifted for energies, which are extrapolated from a Gaussian smearing of 0.2 eV. Each energy had a search for lower electronic states. rev-vdW-DF2's also tested for a magnet, and the other methods have spin only where it found one. In a bond or a structure the slab's atoms are marked (s) and the layer's (l), and z is from the slab's highest atom under the layer alone. Atoms count as bonded within 1.22 times the sum of their covalent radii plus 0.1 Å, and hollows of different stacking aren't told apart. Wavenumbers are with the slab held still, so by the reduced mass the stretch of a bond to one of its atoms is too low, by up to about half where that atom is much the lighter. The layer is held still too, so the stretch of a heavy atom's bond to one of its light atoms can be several times too low. The layer's copies are spectators, and whatever the equation names is added to them. Every structure has that same count, which stay whole on the slab but are arranged anew, and its energy is taken against the layer alone, as its own search arranged it, which needn't be the lowest way. What is added can squeeze the spectators into the rest of a small cell, which can cost more than on a wide face at this coverage. Only a metal atom that is added, bare or in a complex, may bond to spectators, and not if one of its ligands is their like. Any other bond to one counts as another species, and so as another step. Whether such a layer would form, or last at a process's temperature, isn't tested here. Each reactant and product is at its lowest found, in a cell of its own with the whole layer. But Si3H8* was sought by landing the free molecule, so a lower form may lie behind a barrier. A path may pass through such a form, and the values still count from the given one.", "the_layer_alone_in_rev-vdW-DF2": {"copies_by_their_bonds": {"O to 1 Nb and 1 Si": 9, "O to 1 Si": 3}, "it_rebuilds_the_face": "It moves atoms of the slab by up to about 1.1 Å."}, "search": "The learned potential PET-MAD began 18 scans and 40 guesses with the bonds half made, tried tops in 96 further arrangements of the spectators, and refined the lowest. DFT tried 2 of its lowest paths, and a lower one may exist. Moves between sites, of the spectators too, are taken to be faster than the step.", "known_errors": ["Against 15 barriers of small molecules on Ru, Rh, Ir and NiAl, derived from measurements (three are those of functionals that match molecular beams, one of them RPBE), the mean absolute error was 0.41 eV (46% of the mean size) in rev-vdW-DF2, 0.50 (55%) in r²SCAN+rVV10, 0.35 (39%) in optB88-vdW and 0.16 (18%) in RPBE. On average rev-vdW-DF2 put the 7 from the gas 0.56 eV (77%) too low, the 5 splittings on the surface 0.29 eV (31%) too low and the 3 recombinations 0.28 eV (22%) too high. In rev-vdW-DF2, 29 differences between them of over 0.2 eV (0.87 on average) were 58% off, and 86% had the right sign. So rev-vdW-DF2 missed our pass mark (0.2 eV and 25%, with differences under 50% off and 85% right in sign). RPBE met it. Trends between faces are barely tested. No measured case had a halogen, a precursor or a large ligand, or was on Mo or a silicide.", "That check is of clean faces. Among spectators only two values were checked, water's binding among O on Ru and CO's barrier to burning among O on Rh (with 0.44 of a layer, against the measured 0.5), and the mean absolute error was 0.18 eV (20% of the mean size) in rev-vdW-DF2, 0.33 (37%) in r²SCAN+rVV10, 0.18 (21%) in optB88-vdW and 0.27 (30%) in RPBE. These are too few for a pass.", "A lower arrangement may exist. A fragment that is no step's reactant has seldom had such a start.", "Of 161 random states and tops on covered faces, a search twice as long from another seed found one lower by over 0.1 eV for 29 (18%), by 1.12 eV at most, and only a higher one for 25. It found one for 1 of the 2 that had none.", "In 14 random cases with no spin in the narrower cells, VASP's r²SCAN+rVV10 gave the saddles' heights over their two ends within 0.008 eV of this program's on average (1.0% of their mean size), and 0.04 eV at worst."], "outcome": "The top is a saddle that was converged on DFT's forces, with a negative curvature along its mode. DFT relaxations from its two sides gave the structures before and after it. Those could stop at 0.05 eV/Å, so either may be a shelf and no true minimum.", "top_above_the_reactants_eV": {"covered": {"optB88-vdW": 1.91, "RPBE": 2.77}, "clean": {"rev-vdW-DF2": 0.03, "r²SCAN+rVV10": 0.04, "optB88-vdW": 0.05, "RPBE": 0.04}}, "top_above_the_free_molecule_eV": {"covered": {"optB88-vdW": 1.4, "RPBE": 2.99, "signs": "agree"}, "clean": {"rev-vdW-DF2": -1.5, "r²SCAN+rVV10": -1.55, "optB88-vdW": -1.07, "RPBE": -0.12}}, "top_above_the_products_eV": {"covered": {"r²SCAN+rVV10": 1.75, "optB88-vdW": 1.36, "RPBE": 1.21}, "clean": {"rev-vdW-DF2": 0.81, "r²SCAN+rVV10": 0.93, "optB88-vdW": 0.96, "RPBE": 0.83}}, "reaction_energy_eV": {"covered": {"rev-vdW-DF2": 0.26, "r²SCAN+rVV10": 0.12, "optB88-vdW": 0.55, "RPBE": 1.56, "range": "1.44 eV, 231% of their mean size (0.43 eV without RPBE)", "signs": "agree"}, "clean": {"rev-vdW-DF2": -0.78, "r²SCAN+rVV10": -0.89, "optB88-vdW": -0.91, "RPBE": -0.79}}, "rise_of_the_top_from_the_clean_face_eV": {"r²SCAN+rVV10": 3.07, "optB88-vdW": 2.46, "RPBE": 3.1, "signs": "agree"}, "rates": {"about": "By transition-state theory, at kT/h over the highest in free energy of the top and the two sides, with no tunnelling, diffusion or count of equivalent paths. Where two fragments meet, a constant is per site, and is to be multiplied by both coverages. The adsorbate's atoms vibrate harmonically on a rigid slab, with imaginary modes and those under 50 cm⁻¹ raised to that, which understates the entropy of what is loosely bound. They leave out the layer's own vibrations and the entropy of its arrangements.", "°C": [200, 300, 400], "forward": {"rev-vdW-DF2_zero_point_change_to_the_top_eV": -0.04, "rev-vdW-DF2_prefactor_over_the_top_at_300_°C_per_s": "5.5e+10", "log10_rate_constant_per_s": {"rev-vdW-DF2": [-8.8, -5.4, -3.0], "r²SCAN+rVV10": [-8.8, -5.4, -3.0], "optB88-vdW": [-9.2, -5.7, -3.3], "RPBE": [-18.3, -13.3, -9.7], "range": [9.5, 7.9, 6.7], "range_without_RPBE": [0.4, 0.3, 0.3]}}, "backward": {"rev-vdW-DF2_zero_point_change_to_the_top_eV": -0.01, "rev-vdW-DF2_prefactor_over_the_top_at_300_°C_per_s": "5.3e+13", "log10_rate_constant_per_s": {"rev-vdW-DF2": [-3.5, -0.4, 1.7], "r²SCAN+rVV10": [-4.9, -1.6, 0.7], "optB88-vdW": [-0.7, 1.9, 3.7], "RPBE": [0.8, 3.2, 4.8], "range": [5.7, 4.8, 4.1], "range_without_RPBE": [4.2, 3.5, 3.0]}}, "from_the_gas": {"about": "Of an ideal gas that is trapped at every collision, and then either leaves or takes this step, on 15 sites a nm². It assumes a free way to where the path begins, which may be a ready hole in the layer, so the real chance may be orders of magnitude lower.", "collisions_per_site_and_s_at_10_Pa": [8400.0, 7600.0, 7000.0], "log10_chance_per_collision_if_the_way_in_is_free": {"rev-vdW-DF2": [-21.8, -18.9, -16.8], "r²SCAN+rVV10": [-21.9, -18.9, -16.8], "optB88-vdW": [-20.5, -17.8, -15.9], "RPBE": [-37.5, -31.8, -27.8], "range": [17.0, 14.0, 11.9], "range_without_RPBE": [1.4, 1.1, 0.9]}}}, "in_rev-vdW-DF2": {"apart": {"Si3H8*": "it lies clear of the slab", "H*": "H to 1 Nb and 1 Si", "SiH3SiH2SiH2*": "Si to 2 Nb and 3 Si; H to 1 Si; H to 1 Nb"}, "along_the_path": {"before": {"eV_against_the_top_on_the_structures_mesh": -1.06, "parting_Si8–H11_Å": 1.49, "bonded": "it lies clear of the slab"}, "top": {"eV_against_the_top_on_the_structures_mesh": 0.0, "parting_Si8–H11_Å": 1.65, "bonded": "Si to 1 Si; H to 1 Si"}, "after": {"eV_against_the_top_on_the_structures_mesh": -1.03, "parting_Si8–H11_Å": 2.83, "bonded": "Si to 1 Si; H to 1 Nb and 1 Si"}}, "at_the_top": {"bonds_to_the_slab_Å": {"Si8–Si(s)": [2.53], "H11–Si(s)": [1.87]}, "own_bonds_Å": {"Si1–H2": 1.5, "Si1–H3": 1.5, "Si1–H4": 1.5, "Si1–Si5": 2.35, "Si5–H6": 1.5, "Si5–H7": 1.5, "Si5–Si8": 2.38, "Si8–H9": 1.47, "Si8–H10": 1.5, "Si8–H11": 1.65}, "bader_charge_e": -0.17, "bader_charges_e": {"Si1": 1.83, "Si5": 1.23, "Si8": 1.89}, "work_function_eV": {"the_layer_alone": 2.75, "with_it": 3.24}, "wavenumbers_cm-1": "207i 40 51 93 108 122 179 190 329 379 406 420 470 498 526 630 647 693 720 755 856 910 919 925 965 1135 2093 2094 2122 2123 2131 2137 2275", "to_the_nearest_spectators_Å": ["H9–H(l) 1.92", "H9–H(l) 2.00", "Si8–O(l) 2.94"], "structure_Å": "Si1 0.00 0.00 5.15; H2 0.34 0.26 6.58; H3 -1.47 0.24 4.97; H4 0.24 -1.46 4.88; Si5 1.23 1.27 3.60; H6 2.68 0.94 3.83; H7 1.08 2.73 3.92; Si8 0.50 0.46 1.49; H9 0.85 -0.97 1.67; H10 -0.99 0.52 1.54; H11 1.71 1.03 0.53; Si(s) 0.65 0.86 -1.00; H(l) -0.11 -2.61 1.92; H(l) 2.31 -2.11 2.41; O(l) -0.74 3.11 1.53"}}, "notes": ["Si3H8* is bound differently on the clean face (Si to 2 Nb and 1 Si (×2); H to 1 Nb (×4); Si to 1 Si), so the two faces' values are of unlike states.", "In RPBE the reactant lies above the free molecule at this structure, so barriers and rates from that state mean little there."], "doubts": ["Some of these results are doubtful; see the notes after them."], "notes_on_the_results": {"doubts": ["Si3H8*, with the layer, moves an atom of the slab by about 1.07 Å, so it doesn't simply lie on the face as that was cut.", "In rev-vdW-DF2 2 of 5 starts of Si3H8* didn't stay as they were. The lowest of those became SiH2SiH2SiH2* + 2 H*, 2.13 eV above the given state, which may be short-lived.", "On PET-MAD 37 of 112 starts of Si3H8* broke up, so it may split where it reaches the slab, as most of those starts put it in a ready hole in the layer. Its state is only the lowest that stayed whole.", "In rev-vdW-DF2 2 of 5 starts of Si3H8* on the clean face didn't stay as they were. The lowest of those became SiH3SiH2* + SiH2* + H*, 0.49 eV below the given state, which may be short-lived.", "On PET-MAD 33 of 112 starts of Si3H8* on the clean face broke up, so it may split as it lands. Its state is only the lowest that stayed whole.", "H*, with the layer, moves an atom of the slab by about 1.09 Å, so it doesn't simply lie on the face as that was cut.", "SiH3SiH2SiH2*, with the layer, moves an atom of the slab by about 1.09 Å, so it doesn't simply lie on the face as that was cut.", "In rev-vdW-DF2 2 of 6 starts of SiH3SiH2SiH2* on the clean face didn't stay as they were. The lowest of those became SiH2SiH2* + SiH3*, 0.62 eV below the given state, which may be short-lived.", "The top, with the layer, moves an atom of the slab by about 1.15 Å, so it doesn't simply lie on the face as that was cut."]}, "run_times": ["a search for a fragment's layers with the learned potential PET-MAD (197 atoms): 9,747 s on 16 vCPUs (AMD EPYC).", "anneals by molecular dynamics, and relaxations with a learned potential, and not DFT (147 atoms): 68 s on one shared H100.", "relaxations with a learned potential, and not DFT (147 atoms): 2 s on one shared H100.", "rev-vdW-DF2 relaxation of a slab in our DFT code, 5 runs (147 atoms): 166 to 510 s each on 16 vCPUs (AMD EPYC, Intel Xeon).", "rev-vdW-DF2 single point on a slab in our DFT code, with a search for lower electronic states, 4 runs (147 to 158 atoms): 33 to 665 s each on 16 vCPUs (AMD EPYC, Intel Xeon).", "a search for a fragment's poses with the learned potential PET-MAD (98 atoms): 1,390 s on 16 vCPUs (AMD EPYC).", "a search for a step's saddles with the learned potential PET-MAD, 2 runs (98 to 158 atoms): 748 to 2,731 s each on 16 vCPUs (AMD EPYC).", "a search for a fragment's poses among spectators with the learned potential PET-MAD (158 atoms): 3,203 s on 16 vCPUs (AMD EPYC).", "rev-vdW-DF2 search for a saddle and its ends in our DFT code, with the learned potential PET-MAD choosing the steps (158 atoms): 2,252 s on 16 vCPUs (Intel Xeon).", "r²SCAN+rVV10 single point on a slab in our DFT code, with a search for lower electronic states, 2 runs (147 to 158 atoms): 357 to 714 s each on 16 vCPUs (Intel Xeon).", "optB88-vdW single point on a slab in our DFT code, with a search for lower electronic states, 2 runs (147 to 158 atoms): 120 to 123 s each on 16 vCPUs (Intel Xeon).", "RPBE single point on a slab in our DFT code, with a search for lower electronic states, 2 runs (147 to 158 atoms): 96 to 151 s each on 16 vCPUs (Intel Xeon).", "rev-vdW-DF2 force constants of an adsorbate by finite differences in our DFT code, 2 runs (158 atoms): 1,568 to 2,440 s each on 16 vCPUs (Intel Xeon)."]}